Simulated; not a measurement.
{"formula": "Li4RuSiO6", "space_group": "C2", "property": "refractive index and optical absorption", "method": {"name": "r²SCAN by independent particles, moved to HSE06's gap, without excitons, local fields, phonons or spin–orbit coupling", "program": "dft", "known_error": "We have no test on magnets, and in our tests on 54 other crystals with direct gaps over 1.2 eV, it missed the refractive index measured below the gap by 3% on average."}, "notes": ["The onsets share the error of HSE06's gap. In our one test on a magnet of a 4d or 5d metal HSE06's gap was about 2 eV wider than the measured one, and in 44 magnetic insulators of 3d metals it missed by 0.7 eV on average.", "Coordinates of k are in the reciprocal axes of the conventional cell.", "The remaining notes are on the crystal's structure and ground state.", "r²SCAN can choose the wrong magnetic order, or give one to a crystal that really has none."], "caution": "Some of these results are doubtful; see the notes after them.", "structure": {"cell": {"a": 4.973, "b": 8.613, "c": 4.993, "beta": 109.73}, "sites": [["Li", "2a", 0, 0, 0], ["Li", "2a", 0, 0.3273, 0], ["Li", "2a", 0, 0.6552, 0], ["Li", "2b", 0, 0.1624, 0.5], ["Ru", "2b", 0, 0.8289, 0.5], ["Si", "2b", 0, 0.4949, 0.5], ["O", "4c", 0.2131, 0.647, 0.7222], ["O", "4c", 0.2237, 0.4894, 0.284], ["O", "4c", 0.2322, 0.35, 0.721]], "relaxed_in": "r²SCAN", "starting_structure": "a calculated one from the Open Quantum Materials Database"}, "values": {"refractive_index_at_long_wavelengths": 2.06, "electronic_permittivity": 4.24, "refractive_index_at_589_nm": 2.36, "refractive_index_at_589_nm_by_polarisation": {"at 42° from c": 2.22, "at 22° from a": 2.36, "along b": 2.5}, "birefringence_at_long_wavelengths": 0.185, "birefringence_at_589_nm": 0.274, "abbe_number": null, "onset_of_direct_absorption_at_1_per_μm_eV": 2.01, "onset_above_band_gap_eV": 0.08, "onset_of_direct_absorption_at_10_per_μm_eV": 2.06, "direct_absorption_at_589_nm_per_μm": 13, "efficiency_of_an_ideal_solar_cell_0.5_μm_thick_by_direct_absorption_percent": 17.2}, "ground_state": {"method": "r²SCAN", "program": "dft", "energy_above_hull_meV_per_atom": 55, "magnetic_order": "ferromagnetic", "kind_of_order_is_decided_in_this_method": false}, "notes_on_the_results": {"notes": ["Every transition is moved up by 1.50 eV, which makes the least direct gap 2.01 eV, as in HSE06. The band gap in HSE06 is 1.93 eV, and without phonons nothing is absorbed between the two.", "The transition across r²SCAN's least direct gap, at a point near k = (0.68, 0, −0.41), is weak: its Kane energy 2|p|²/m is 0.03 eV, as a mean over polarisations. No transition at that point up to 3.0 eV higher has a mean Kane energy of 1 eV. But absorption is strong just above that gap, so the transition across the least direct gap doesn't describe the edge.", "The polarisations' onsets lie close together: their spread, from where one reaches 1 per μm to where all do, is 0.03 eV.", "Up to 9 eV, the mean ε₂, smoothed by 0.1 eV, has peaks of 2.3 at 2.2 eV, 2.6 at 4.7 eV, 2.9 at 5.7 eV and 6.3 at 7.5 eV.", "Light of 589 nm lies above the direct gap, so the index there is the real part of a complex one, which we haven't tested and which can change fast with the wavelength. The mean index doesn't rise from 656 nm to 486, where it is 2.31 and 1.74, so it has no Abbe number.", "Sunlight (AM1.5G) offers 16.3 mA/cm² above the band gap of 1.93 eV, of which a film 500 nm thick on a mirror, with no reflection at its front, absorbs 11.6 by direct transitions. With only the radiative loss of a perfect absorber with that gap, a film's efficiency would be 17.2%. That is as uncertain as the absorption near the edge.", "The shift exceeds the gap that it corrects, so the strength of the absorption near the edge is uncertain. Where that absorption is strong, the index is uncertain too, even at long wavelengths. In a magnet one shift for all transitions is crude, and those within an ion's own shell, which colour many such crystals, are missing.", "HSE06 can hold up moments and open a false gap in a compound of a 4d or 5d metal that is really a metal, as many ruthenates and molybdates are.", "The remaining notes are on the crystal's structure and ground state.", "The magnetic order is undecided, since the lowest states are too close to rank with confidence.", "The gap depends on the order: in r²SCAN and on the same k-points, another state, with opposed spins and no net moment, has a gap that is 0.14 eV wider.", "Without a U, the gap in r²SCAN of a compound with moments on an open d shell can be several times too narrow.", "The ground state leaves out spin–orbit coupling, which is strong on Ru, and can change or remove the moments, and with them the order and any gap."]}, "run_times": {"this_property": ["HSE06 single point with band energies (12 atoms, 84 k-points, bands at 11 k-points, spin-polarised): 47 s on 16 vCPUs (Intel Xeon).", "r²SCAN single point with independent-particle optics (12 atoms, 8×8×8 k-mesh, 68 bands, k·p interpolation between the k-points, spin-polarised): 71 s on 16 vCPUs (Intel Xeon).", "r²SCAN single point with independent-particle optics (12 atoms, 8×8×8 k-mesh, 1 k-point for the optics, 20 empty bands, spin-polarised): 56 s on 16 vCPUs (Intel Xeon).", "Together these used 46 vCPU-minutes."]}}